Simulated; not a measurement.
{"formula": "In2Ta3Se6", "space_group": "P-6m2", "property": "Bader charges", "method": {"name": "r²SCAN+rVV10, with Bader's analysis of the density", "program": "our DFT code", "known_error": "In our tests on over 100 crystals, our DFT code's and VASP's mean charges of an element differed by 0.01 e in the median, and by about 0.3 e at most, in perchlorates, where our DFT code's match a calculation with all the electrons."}, "notes": ["Sites are numbered by element in the order of the structure's list, and are given only where an element's atoms differ by 0.05 e or more.", "A Bader charge is not an oxidation state: in a salt it's usually smaller, and in an alloy it also counts how the atoms share the space.", "Our own script averages the atoms' charges, and gives any maximum of the density on a bond between two like atoms of a non-metal or metalloid to those atoms.", "Electrons between the atoms, as in an electride, count as an atom's unless the density has a maximum there.", "The values leave out spin–orbit coupling."], "caution": "The crystal's structure or ground state is in some doubt; see the notes after the results.", "values": {"mean_charges_e": {"In": 0.47, "Ta": 1.53, "Se": -0.92}, "charges_of_unlike_sites_e": {"Ta1": 1.49, "Ta2": 1.55, "Se1": -0.96, "Se2": -1.0, "Se3": -0.81}, "mean_basin_volumes_Å3": {"In": 25.2, "Ta": 14.3, "Se": 25.7}}, "structure": {"cell": {"a": 3.461, "c": 23.899}, "sites": [["In", "2g", 0, 0, 0.1802], ["Ta", "1a", 0, 0, 0], ["Ta", "2g", 0, 0, 0.3553], ["Se", "2h", "1/3", "2/3", 0.0695], ["Se", "2h", "1/3", "2/3", 0.2853], ["Se", "2h", "1/3", "2/3", 0.4239]], "relaxed_in": "r²SCAN+rVV10", "starting_structure": "a calculated one from the Materials Project"}, "ground_state": {"method": "r²SCAN+rVV10", "program": "our DFT code", "energy_above_hull_meV_per_atom": 17, "magnetic_order": "none"}, "notes_on_the_results": {"notes": ["The remaining notes are on the crystal's structure and ground state.", "The crystal's relaxation moved far from the starting structure.", "Another structure of this formula, one built by analogy with a form of In₂Ta₃S₆, in space group R32, lies 14 meV per atom below the crystal."]}, "run_times": {"this_property": ["Our DFT code, r²SCAN+rVV10 single point with Bader charges (11 atoms, 588 k-points): 25 s on 16 vCPUs (Intel Xeon)."]}}